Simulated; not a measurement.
{"formula": "Y3O2(SeO3)2Cl", "space_group": "Pnma", "property": "electric field gradients and quadrupole couplings", "method": {"name": "r²SCAN", "program": "dft", "known_error": "In our tests on 74 crystals, 83 quadrupole couplings of various elements lay typically 10% from the measured ones, and within 25% four times in five, though small ones can be far off."}, "notes": ["The gradients are for atoms at rest. Vzz is the tensor's principal value of largest size. A coupling is the size of eQVzz/h, for the isotope's tabulated quadrupole moment Q (Stone, IAEA, INDC(NDS)-0833, 2021). A site's number counts its element's sites in the structure's order.", "The remaining notes are on the crystal's structure and ground state.", "The gap in r²SCAN is typically 20 to 30% too narrow, by our tests."], "caution": "Some of these results are doubtful; see the notes after them.", "structure": {"cell": {"a": 5.497, "b": 14.66, "c": 11.015}, "sites": [["Y", "4c", 0.0572, 0.25, 0.1466], ["Y", "8d", 0.0693, 0.068, 0.3572], ["Se", "8d", 0.0876, 0.6074, 0.1238], ["Cl", "4c", 0.0744, 0.25, 0.4773], ["O", "8d", 0.0763, 0.1358, 0.9983], ["O", "8d", 0.081, 0.0213, 0.8112], ["O", "8d", 0.1803, 0.0454, 0.5578], ["O", "8d", 0.1908, 0.6531, 0.744]], "relaxed_in": "r²SCAN", "starting_structure": "a calculated one from the Materials Project"}, "values": {"sites": {"Y1": {"Vzz_1e21_V_per_m2": -7.34, "asymmetry": 0.56}, "Y2": {"Vzz_1e21_V_per_m2": -12.2, "asymmetry": 0.89}, "Se": {"Vzz_1e21_V_per_m2": -36.0, "asymmetry": 0.14}, "Cl": {"Vzz_1e21_V_per_m2": -2.36, "asymmetry": 0.75, "Vzz_axis": "at 64° to its shortest bond (to Y)", "isotope": "35Cl", "quadrupole_coupling_size_MHz": 4.67, "highest_NQR_line_MHz": 2.55}, "O1": {"Vzz_1e21_V_per_m2": 14.4, "asymmetry": 0.16, "isotope": "17O", "quadrupole_coupling_size_MHz": 8.89, "highest_NQR_line_MHz": 2.65}, "O2": {"Vzz_1e21_V_per_m2": 13.7, "asymmetry": 0.26, "isotope": "17O", "quadrupole_coupling_size_MHz": 8.46, "highest_NQR_line_MHz": 2.51}, "O3": {"Vzz_1e21_V_per_m2": 13.7, "asymmetry": 0.18, "isotope": "17O", "quadrupole_coupling_size_MHz": 8.49, "highest_NQR_line_MHz": 2.53}, "O4": {"Vzz_1e21_V_per_m2": 1.43, "asymmetry": 0.64, "isotope": "17O", "quadrupole_coupling_size_MHz": 0.885, "highest_NQR_line_MHz": 0.248}}}, "ground_state": {"method": "r²SCAN", "program": "dft", "energy_above_hull_meV_per_atom": 0, "magnetic_order": "none"}, "notes_on_the_results": {"notes": ["By Löwdin's projections, Cl's p orbital along the axis of Vzz holds 1.88 electrons, and the two across it 1.83 each on average. These counts move charge from anions to cations, so they compare only between sites with like neighbours, and to about 0.03 electron. In our tests an imbalance of under 0.2 electron followed the gradient poorly.", "Where the asymmetry is near 1, Vzz's sign and axis say little."]}, "run_times": {"this_property": ["r²SCAN single point with electric field gradients (56 atoms, 48 k-points): 33 s on 16 vCPUs (AMD EPYC).", "r²SCAN single point (56 atoms, 48 k-points): 59 s on 16 vCPUs (Intel Xeon).", "Together these used 25 vCPU-minutes."]}}